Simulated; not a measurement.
{"material": "amorphous SnSrO₃ on GaN", "family": "amorphous insulators on GaN and silicon carbide", "design": {"channel": "GaN", "host": "Sr", "guest": "Sn", "share": 0.5, "nitrogen": 0}, "what": "one periodic stack of amorphous SnSrO₃ and GaN(0001), with two interfaces", "formula": "Ga120Sn22Sr22H18N120O75", "method": "Quenched from the melt with the learned potential PET-MAD, and partly relaxed in r²SCAN with the channel's inner planes held. The barriers use this stack's line-up, HSE06 edges for the channel, and dielectric-dependent PBE0 edges for the vibrating glass. The channel is two mirrored halves, whose backs are capped with hydrogen and face each other across a gap.", "check_against_measurements": {"summary": "Barriers for holes were compared with 18 photoemission values from three groups, mostly of simple oxides on GaN. A change of insulator within one group's values was 0.63 eV off, against 1.03 eV for predicting no change, but among the metal oxides alone it was hardly better than predicting no change. Barriers for electrons failed the same check (1.6 eV off, no better than no change), and oxynitrides, the interface's own dipole and the other properties are unchecked.", "properties": {"barrier for holes": {"bar": "missed, with an error in a change of 0.63 eV, where 0.5 was allowed and predicting no change gives 1.03", "least_change_taken_as_resolved": "0.65 eV"}}, "failed": {"barrier for electrons": "an error in a change of 1.63 eV, against a bar of 0.50 and 1.60 for predicting no change"}}, "known_limit": "Against 12 measured cases on GaN and SiC, ten of this method's conduction edges were within about 0.8 eV, as often high as low. MgO's was about 3 eV too low, and that of an oxide of Al and Ti 1.5 eV too high. So a change in the barrier for electrons between insulators was no better than predicting none.", "caveats": ["By our own rule, a cell is partly crystallised if its cations' strongest Bragg peak is over half a perfect crystal's. Glassy ones have 0.15 to 0.4 of it, and some lie between.", "The hybrid's gaps of these glasses can miss those of real films by about 2 eV either way. Silica's is 9.9 eV against a measured 8.9 (Afanas'ev and Stesmans, 2000), and MgO's barriers on GaN are 2.3 eV for holes and 0.1 for electrons, against a measured 1.2 and 2.8 (Supardan and colleagues, 2019)."], "quench_ps": 13.8, "partly_crystallised": false, "strongest_bragg_peak_of_the_cations": 0.202, "barriers_ev": {"electrons": 0.331, "holes": 0.767}, "r2scan_gap_at_one_k_point_ev": 1.748, "largest_force_left_ev_angstrom": 0.306, "structure_from_learned_potential": {"lattice_angstrom": [[9.567, 5.524, 0.0], [-9.567, 5.524, 0.0], [0.0, 0.0, 48.632]], "sites_fractional": [["Ga", 0.0038, 0.4993, 0.5753], ["Ga", 0.1705, 0.8333, 0.5763], ["Ga", 0.0053, 0.9986, 0.5783], ["Ga", 0.1709, 0.3326, 0.579], ["Ga", 0.3337, 0.6609, 0.5772], ["Ga", 0.3363, 0.1646, 0.5766], ["Ga", 0.5049, 0.5, 0.5776], ["Ga", 0.671, 0.8319, 0.5785], ["Ga", 0.5032, 0.9954, 0.5765], ["Ga", 0.6665, 0.3298, 0.5762], ["Ga", 0.8408, 0.6679, 0.5753], ["Ga", 0.8346, 0.1683, 0.5779], ["N", 0.1694, 0.6665, 0.5633], ["N", 0.3372, 0.9987, 0.5635], ["N", 0.1703, 0.1667, 0.5644], ["N", 0.3375, 0.4962, 0.5638], ["N", 0.503, 0.8286, 0.5643], ["N", 0.5016, 0.3323, 0.5638], ["N", 0.6718, 0.6666, 0.564], ["N", 0.8368, 0.0004, 0.5653], ["N", 0.6675, 0.1642, 0.5632], ["N", 0.8344, 0.497, 0.5636], ["N", 0.0045, 0.8339, 0.5629], ["N", 0.0044, 0.3324, 0.564], ["Ga", 0.1674, 0.667, 0.5234], ["Ga", 0.3339, 0.9999, 0.5236], ["Ga", 0.1669, 0.167, 0.5242], ["Ga", 0.3335, 0.4989, 0.524], ["Ga", 0.5005, 0.8324, 0.524], ["Ga", 0.4999, 0.3334, 0.5237], ["Ga", 0.6668, 0.6668, 0.5238], ["Ga", 0.8338, 1.0, 0.5246], ["Ga", 0.667, 0.1662, 0.5235], ["Ga", 0.8333, 0.4994, 0.5233], ["Ga", 0.0009, 0.8342, 0.5233], ["Ga", 0.0009, 0.3326, 0.5239], ["N", 0.0, 0.5, 0.5104], ["N", 0.1667, 0.8333, 0.5104], ["N", 0.0, 0.0, 0.5104], ["N", 0.1667, 0.3333, 0.5104], ["N", 0.3333, 0.6667, 0.5104], ["N", 0.3333, 0.1667, 0.5104], ["N", 0.5, 0.5, 0.5104], ["N", 0.6667, 0.8333, 0.5104], ["N", 0.5, 0.0, 0.5104], ["N", 0.6667, 0.3333, 0.5104], ["N", 0.8333, 0.6667, 0.5104], ["N", 0.8333, 0.1667, 0.5104], ["Ga", 0.0, 0.5, 0.4701], ["Ga", 0.1667, 0.8333, 0.4701], ["Ga", 0.0, 0.0, 0.4701], ["Ga", 0.1667, 0.3333, 0.4701], ["Ga", 0.3333, 0.6667, 0.4701], ["Ga", 0.3333, 0.1667, 0.4701], ["Ga", 0.5, 0.5, 0.4701], ["Ga", 0.6667, 0.8333, 0.4701], ["Ga", 0.5, 0.0, 0.4701], ["Ga", 0.6667, 0.3333, 0.4701], ["Ga", 0.8333, 0.6667, 0.4701], ["Ga", 0.8333, 0.1667, 0.4701], ["N", 0.1667, 0.6667, 0.457], ["N", 0.3333, 1.0, 0.457], ["N", 0.1667, 0.1667, 0.457], ["N", 0.3333, 0.5, 0.457], ["N", 0.5, 0.8333, 0.457], ["N", 0.5, 0.3333, 0.457], ["N", 0.6667, 0.6667, 0.457], ["N", 0.8333, 1.0, 0.457], ["N", 0.6667, 0.1667, 0.457], ["N", 0.8333, 0.5, 0.457], ["N", 0.0, 0.8333, 0.457], ["N", 1.0, 0.3333, 0.457], ["Ga", 0.1667, 0.6667, 0.4167], ["Ga", 0.3333, 1.0, 0.4167], ["Ga", 0.1667, 0.1667, 0.4167], ["Ga", 0.3333, 0.5, 0.4167], ["Ga", 0.5, 0.8333, 0.4167], ["Ga", 0.5, 0.3333, 0.4167], ["Ga", 0.6667, 0.6667, 0.4167], ["Ga", 0.8333, 1.0, 0.4167], ["Ga", 0.6667, 0.1667, 0.4167], ["Ga", 0.8333, 0.5, 0.4167], ["Ga", 0.0, 0.8333, 0.4167], ["Ga", 1.0, 0.3333, 0.4167], ["N", 0.0, 0.5, 0.4036], ["N", 0.1667, 0.8333, 0.4036], ["N", 0.0, 0.0, 0.4036], ["N", 0.1667, 0.3333, 0.4036], ["N", 0.3333, 0.6667, 0.4036], ["N", 0.3333, 0.1667, 0.4036], ["N", 0.5, 0.5, 0.4036], ["N", 0.6667, 0.8333, 0.4036], ["N", 0.5, 0.0, 0.4036], ["N", 0.6667, 0.3333, 0.4036], ["N", 0.8333, 0.6667, 0.4036], ["N", 0.8333, 0.1667, 0.4036], ["Ga", 0.0, 0.5, 0.3633], ["Ga", 0.1667, 0.8333, 0.3633], ["Ga", 0.0, 0.0, 0.3633], ["Ga", 0.1667, 0.3333, 0.3633], ["Ga", 0.3333, 0.6667, 0.3633], ["Ga", 0.3333, 0.1667, 0.3633], ["Ga", 0.5, 0.5, 0.3633], ["Ga", 0.6667, 0.8333, 0.3633], ["Ga", 0.5, 0.0, 0.3633], ["Ga", 0.6667, 0.3333, 0.3633], ["Ga", 0.8333, 0.6667, 0.3633], ["Ga", 0.8333, 0.1667, 0.3633], ["N", 0.1667, 0.6667, 0.3502], ["N", 0.3333, 1.0, 0.3502], ["N", 0.1667, 0.1667, 0.3502], ["N", 0.3333, 0.5, 0.3502], ["N", 0.5, 0.8333, 0.3502], ["N", 0.5, 0.3333, 0.3502], ["N", 0.6667, 0.6667, 0.3502], ["N", 0.8333, 1.0, 0.3502], ["N", 0.6667, 0.1667, 0.3502], ["N", 0.8333, 0.5, 0.3502], ["N", 0.0, 0.8333, 0.3502], ["N", 1.0, 0.3333, 0.3502], ["H", 0.3333, 1.0, 0.3292], ["H", 0.1667, 0.1667, 0.3292], ["H", 0.3333, 0.5, 0.3292], ["H", 0.5, 0.8333, 0.3292], ["H", 0.6667, 0.6667, 0.3292], ["H", 0.6667, 0.1667, 0.3292], ["H", 0.8333, 0.5, 0.3292], ["H", 0.0, 0.8333, 0.3292], ["H", 1.0, 0.3333, 0.3292], ["Ga", 0.9941, 0.4972, 0.9993], ["Ga", 0.1574, 0.8274, 0.9979], ["Ga", 0.9957, 0.0019, 0.9977], ["Ga", 0.1634, 0.3319, 0.0011], ["Ga", 0.3258, 0.6663, 0.0014], ["Ga", 0.333, 0.1637, 0.9966], ["Ga", 0.4974, 0.4996, 0.9998], ["Ga", 0.658, 0.8361, 0.9966], ["Ga", 0.4977, 0.0018, 0.0105], ["Ga", 0.6656, 0.3353, 0.0013], ["Ga", 0.828, 0.6684, 0.9999], ["Ga", 0.8311, 0.1644, 0.0003], ["N", 0.1587, 0.664, 0.0133], ["N", 0.3255, 0.9946, 0.0132], ["N", 0.1664, 0.1655, 0.0119], ["N", 0.3299, 0.5001, 0.0132], ["N", 0.4936, 0.8314, 0.0144], ["N", 0.4957, 0.3317, 0.0129], ["N", 0.661, 0.6699, 0.0122], ["N", 0.828, 0.9973, 0.0126], ["N", 0.6673, 0.1676, 0.0146], ["N", 0.8314, 0.5029, 0.0137], ["N", 0.9974, 0.8368, 0.0123], ["N", 0.9969, 0.3328, 0.0134], ["Ga", 0.1651, 0.6665, 0.0531], ["Ga", 0.3286, 0.9993, 0.0539], ["Ga", 0.1665, 0.1658, 0.0524], ["Ga", 0.3332, 0.4996, 0.0534], ["Ga", 0.5002, 0.8304, 0.0545], ["Ga", 0.4988, 0.3329, 0.0528], ["Ga", 0.6662, 0.6674, 0.0525], ["Ga", 0.8329, 0.9989, 0.0526], ["Ga", 0.6699, 0.1695, 0.0549], ["Ga", 0.834, 0.5013, 0.0534], ["Ga", 0.9996, 0.8342, 0.0525], ["Ga", 0.0001, 0.334, 0.0534], ["N", 0.0, 0.5, 0.0666], ["N", 0.1667, 0.8333, 0.0666], ["N", 0.0, 0.0, 0.0666], ["N", 0.1667, 0.3333, 0.0666], ["N", 0.3333, 0.6667, 0.0666], ["N", 0.3333, 0.1667, 0.0666], ["N", 0.5, 0.5, 0.0666], ["N", 0.6667, 0.8333, 0.0666], ["N", 0.5, 0.0, 0.0666], ["N", 0.6667, 0.3333, 0.0666], ["N", 0.8333, 0.6667, 0.0666], ["N", 0.8333, 0.1667, 0.0666], ["Ga", 0.0, 0.5, 0.1068], ["Ga", 0.1667, 0.8333, 0.1068], ["Ga", 0.0, 0.0, 0.1068], ["Ga", 0.1667, 0.3333, 0.1068], ["Ga", 0.3333, 0.6667, 0.1068], ["Ga", 0.3333, 0.1667, 0.1068], ["Ga", 0.5, 0.5, 0.1068], ["Ga", 0.6667, 0.8333, 0.1068], ["Ga", 0.5, 0.0, 0.1068], ["Ga", 0.6667, 0.3333, 0.1068], ["Ga", 0.8333, 0.6667, 0.1068], ["Ga", 0.8333, 0.1667, 0.1068], ["N", 0.1667, 0.6667, 0.12], ["N", 0.3333, 1.0, 0.12], ["N", 0.1667, 0.1667, 0.12], ["N", 0.3333, 0.5, 0.12], ["N", 0.5, 0.8333, 0.12], ["N", 0.5, 0.3333, 0.12], ["N", 0.6667, 0.6667, 0.12], ["N", 0.8333, 1.0, 0.12], ["N", 0.6667, 0.1667, 0.12], ["N", 0.8333, 0.5, 0.12], ["N", 0.0, 0.8333, 0.12], ["N", 1.0, 0.3333, 0.12], ["Ga", 0.1667, 0.6667, 0.1602], ["Ga", 0.3333, 1.0, 0.1602], ["Ga", 0.1667, 0.1667, 0.1602], ["Ga", 0.3333, 0.5, 0.1602], ["Ga", 0.5, 0.8333, 0.1602], ["Ga", 0.5, 0.3333, 0.1602], ["Ga", 0.6667, 0.6667, 0.1602], ["Ga", 0.8333, 1.0, 0.1602], ["Ga", 0.6667, 0.1667, 0.1602], ["Ga", 0.8333, 0.5, 0.1602], ["Ga", 0.0, 0.8333, 0.1602], ["Ga", 1.0, 0.3333, 0.1602], ["N", 0.0, 0.5, 0.1734], ["N", 0.1667, 0.8333, 0.1734], ["N", 0.0, 0.0, 0.1734], ["N", 0.1667, 0.3333, 0.1734], ["N", 0.3333, 0.6667, 0.1734], ["N", 0.3333, 0.1667, 0.1734], ["N", 0.5, 0.5, 0.1734], ["N", 0.6667, 0.8333, 0.1734], ["N", 0.5, 0.0, 0.1734], ["N", 0.6667, 0.3333, 0.1734], ["N", 0.8333, 0.6667, 0.1734], ["N", 0.8333, 0.1667, 0.1734], ["Ga", 0.0, 0.5, 0.2136], ["Ga", 0.1667, 0.8333, 0.2136], ["Ga", 0.0, 0.0, 0.2136], ["Ga", 0.1667, 0.3333, 0.2136], ["Ga", 0.3333, 0.6667, 0.2136], ["Ga", 0.3333, 0.1667, 0.2136], ["Ga", 0.5, 0.5, 0.2136], ["Ga", 0.6667, 0.8333, 0.2136], ["Ga", 0.5, 0.0, 0.2136], ["Ga", 0.6667, 0.3333, 0.2136], ["Ga", 0.8333, 0.6667, 0.2136], ["Ga", 0.8333, 0.1667, 0.2136], ["N", 0.1667, 0.6667, 0.2268], ["N", 0.3333, 1.0, 0.2268], ["N", 0.1667, 0.1667, 0.2268], ["N", 0.3333, 0.5, 0.2268], ["N", 0.5, 0.8333, 0.2268], ["N", 0.5, 0.3333, 0.2268], ["N", 0.6667, 0.6667, 0.2268], ["N", 0.8333, 1.0, 0.2268], ["N", 0.6667, 0.1667, 0.2268], ["N", 0.8333, 0.5, 0.2268], ["N", 0.0, 0.8333, 0.2268], ["N", 1.0, 0.3333, 0.2268], ["H", 0.3333, 1.0, 0.2478], ["H", 0.1667, 0.1667, 0.2478], ["H", 0.3333, 0.5, 0.2478], ["H", 0.5, 0.8333, 0.2478], ["H", 0.6667, 0.6667, 0.2478], ["H", 0.6667, 0.1667, 0.2478], ["H", 0.8333, 0.5, 0.2478], ["H", 0.0, 0.8333, 0.2478], ["H", 1.0, 0.3333, 0.2478], ["O", 0.1652, 0.8357, 0.6144], ["Sr", 0.4789, 0.7998, 0.6466], ["O", 0.3124, 0.2218, 0.8289], ["O", 0.3399, 0.5187, 0.9064], ["O", 0.081, 0.9132, 0.8436], ["O", 0.3015, 0.0672, 0.7844], ["O", 0.4488, 0.5513, 0.7888], ["O", 0.8307, 0.1861, 0.6151], ["O", 0.2178, 0.5201, 0.7242], ["O", 0.3652, 0.963, 0.7237], ["O", 0.3252, 0.5149, 0.6654], ["O", 0.514, 0.4689, 0.8556], ["O", 0.052, 0.8311, 0.6646], ["Sn", 0.965, 0.644, 0.9412], ["Sr", 0.7777, 0.2811, 0.7785], ["Sr", 0.789, 0.8308, 0.9319], ["O", 0.8504, 0.8074, 0.7226], ["O", 0.667, 0.2174, 0.6644], ["Sn", 0.9288, 0.994, 0.7444], ["O", 0.0021, 0.5044, 0.614], ["O", 0.1635, 0.3446, 0.9619], ["Sr", 0.5096, 0.3229, 0.9318], ["O", 0.5822, 0.8108, 0.8267], ["O", 0.9257, 0.2806, 0.9123], ["Sn", 0.8341, 0.3397, 0.6381], ["Sr", 0.2212, 0.7368, 0.7032], ["Sn", 0.4225, 0.0296, 0.7608], ["Sr", 0.1328, 0.7478, 0.8675], ["O", 0.5065, 0.9856, 0.6144], ["O", 0.8293, 0.6774, 0.9624], ["O", 0.4559, 0.0988, 0.8381], ["Sn", 0.8349, 0.5963, 0.8084], ["Sn", 0.9602, 0.7343, 0.7504], ["O", 0.6, 0.0049, 0.8661], ["Sn", 0.0431, 0.3551, 0.7361], ["O", 0.3486, 0.1543, 0.6152], ["O", 0.5632, 0.6299, 0.73], ["Sr", 0.5241, 0.4244, 0.759], ["O", 0.66, 0.3142, 0.6147], ["Sn", 0.0204, 0.6764, 0.6393], ["O", 0.322, 0.5682, 0.8424], ["Sr", 0.6368, 0.7962, 0.7745], ["O", 0.6677, 0.3181, 0.9649], ["Sn", 0.498, 0.0927, 0.885], ["O", 0.8504, 0.2973, 0.7262], ["O", 0.8511, 0.5131, 0.6569], ["Sr", 0.8489, 0.931, 0.845], ["Sn", 0.1712, 0.4897, 0.6389], ["O", 0.607, 0.1477, 0.9214], ["Sr", 0.0974, 0.2091, 0.8012], ["O", 0.0102, 0.1968, 0.8445], ["Sn", 0.5327, 0.9653, 0.8247], ["Sr", 0.7817, 0.4601, 0.7026], ["O", 0.3701, 0.1674, 0.8931], ["Sr", 0.8419, 0.2589, 0.8586], ["O", 0.716, 0.1266, 0.8151], ["O", 0.3201, 0.6379, 0.6139], ["O", 0.6551, 0.3935, 0.8062], ["O", 0.7102, 0.7764, 0.8862], ["Sn", 0.5045, 0.598, 0.8272], ["O", 0.8448, 0.1827, 0.9624], ["O", 0.6525, 0.6416, 0.6729], ["O", 0.0232, 0.69, 0.7876], ["Sr", 0.2431, 0.1037, 0.7082], ["Sn", 0.3288, 0.5168, 0.9454], ["O", 0.3938, 0.3598, 0.7085], ["Sn", 0.6942, 0.662, 0.6334], ["O", 0.1726, 0.6543, 0.6575], ["O", 0.6399, 0.3023, 0.8694], ["O", 0.4773, 0.9104, 0.7822], ["O", 0.6743, 0.8154, 0.6168], ["O", 0.0899, 0.1447, 0.9087], ["Sn", 0.678, 0.7952, 0.703], ["O", 0.8098, 0.4781, 0.9184], ["O", 0.8951, 0.9856, 0.7843], ["Sr", 0.4416, 0.9206, 0.9459], ["O", 0.9967, 0.7582, 0.9076], ["Sn", 0.5111, 0.1389, 0.6353], ["O", 0.3207, 0.6702, 0.9634], ["O", 0.9888, 0.0221, 0.9599], ["O", 0.5338, 0.5017, 0.6154], ["O", 0.16, 0.1319, 0.6649], ["Sr", 0.3655, 0.3393, 0.6493], ["Sn", 0.3887, 0.5374, 0.705], ["Sr", 0.9345, 0.0981, 0.6487], ["O", 0.145, 0.8062, 0.9601], ["O", 0.7255, 0.9469, 0.676], ["Sn", 0.5223, 0.3076, 0.8383], ["O", 0.3456, 0.1341, 0.9607], ["Sn", 0.2552, 0.008, 0.8233], ["O", 0.0851, 0.9417, 0.7465], ["Sr", 0.2189, 0.6236, 0.7999], ["O", 0.995, 0.3471, 0.6597], ["O", 0.9938, 0.6198, 0.7248], ["Sr", 0.1807, 0.0004, 0.9242], ["Sr", 0.4802, 0.7481, 0.8804], ["O", 0.5734, 0.2183, 0.75], ["O", 0.7313, 0.9552, 0.7343], ["O", 0.1765, 0.3357, 0.6169], ["Sr", 0.6402, 0.0758, 0.7063], ["O", 0.9753, 0.4877, 0.9611], ["O", 0.919, 0.5589, 0.8418], ["Sr", 0.2303, 0.3059, 0.8715], ["O", 0.3559, 0.8926, 0.8994], ["O", 0.0455, 0.3801, 0.7767], ["Sn", 0.1729, 0.9957, 0.6399], ["O", 0.7299, 0.6817, 0.825], ["Sr", 0.7612, 0.5864, 0.877], ["Sn", 0.0048, 0.192, 0.9383], ["O", 0.0709, 0.1887, 0.7329], ["O", 0.6275, 0.8571, 0.9608], ["O", 0.3067, 0.8451, 0.8286], ["O", 0.478, 0.4909, 0.9617], ["O", 0.8581, 0.6752, 0.6141], ["O", 0.7706, 0.6086, 0.7682], ["Sn", 0.794, 0.3058, 0.937], ["O", 0.4659, 0.7503, 0.6977], ["O", 0.3588, 0.0426, 0.6627], ["O", 0.0237, 0.9974, 0.6154]]}, "structure_after_r2scan": {"lattice_angstrom": [[9.567, 5.524, 0.0], [-9.567, 5.524, 0.0], [0.0, 0.0, 48.632]], "sites_fractional": [["Ga", 0.0032, 0.5004, 0.5753], ["Ga", 0.1707, 0.8356, 0.576], ["Ga", 0.0053, 0.0007, 0.5785], ["Ga", 0.1702, 0.3348, 0.5792], ["Ga", 0.3333, 0.6621, 0.5778], ["Ga", 0.3361, 0.1667, 0.5764], ["Ga", 0.5051, 0.5023, 0.5768], ["Ga", 0.6714, 0.8358, 0.5773], ["Ga", 0.5032, 0.9979, 0.5756], ["Ga", 0.6668, 0.3318, 0.576], ["Ga", 0.8408, 0.6696, 0.5743], ["Ga", 0.8343, 0.1715, 0.5785], ["N", 0.1696, 0.6682, 0.5636], ["N", 0.3368, 0.0009, 0.5633], ["N", 0.1702, 0.169, 0.5646], ["N", 0.3368, 0.4982, 0.564], ["N", 0.5016, 0.8295, 0.5641], ["N", 0.5015, 0.334, 0.5637], ["N", 0.6721, 0.6692, 0.5635], ["N", 0.8381, 0.0044, 0.5653], ["N", 0.6681, 0.1665, 0.563], ["N", 0.8346, 0.4986, 0.5634], ["N", 0.0052, 0.8368, 0.5628], ["N", 0.0043, 0.3343, 0.5641], ["Ga", 0.1675, 0.6672, 0.5236], ["Ga", 0.3338, 0.0003, 0.5234], ["Ga", 0.1669, 0.1675, 0.5243], ["Ga", 0.3332, 0.4992, 0.5241], ["Ga", 0.5, 0.8323, 0.5239], ["Ga", 0.4999, 0.3335, 0.5236], ["Ga", 0.6668, 0.6671, 0.5235], ["Ga", 0.8344, 0.0011, 0.5246], ["Ga", 0.6673, 0.1666, 0.5234], ["Ga", 0.8333, 0.4994, 0.5232], ["Ga", 0.0011, 0.8348, 0.5232], ["Ga", 0.0009, 0.3327, 0.524], ["N", 0.0, 0.5, 0.5104], ["N", 0.1667, 0.8333, 0.5104], ["N", 0.0, 0.0, 0.5104], ["N", 0.1667, 0.3333, 0.5104], ["N", 0.3333, 0.6667, 0.5104], ["N", 0.3333, 0.1667, 0.5104], ["N", 0.5, 0.5, 0.5104], ["N", 0.6667, 0.8333, 0.5104], ["N", 0.5, 0.0, 0.5104], ["N", 0.6667, 0.3333, 0.5104], ["N", 0.8333, 0.6667, 0.5104], ["N", 0.8333, 0.1667, 0.5104], ["Ga", 0.0, 0.5, 0.4701], ["Ga", 0.1667, 0.8333, 0.4701], ["Ga", 0.0, 0.0, 0.4701], ["Ga", 0.1667, 0.3333, 0.4701], ["Ga", 0.3333, 0.6667, 0.4701], ["Ga", 0.3333, 0.1667, 0.4701], ["Ga", 0.5, 0.5, 0.4701], ["Ga", 0.6667, 0.8333, 0.4701], ["Ga", 0.5, 0.0, 0.4701], ["Ga", 0.6667, 0.3333, 0.4701], ["Ga", 0.8333, 0.6667, 0.4701], ["Ga", 0.8333, 0.1667, 0.4701], ["N", 0.1667, 0.6667, 0.457], ["N", 0.3333, 1.0, 0.457], ["N", 0.1667, 0.1667, 0.457], ["N", 0.3333, 0.5, 0.457], ["N", 0.5, 0.8333, 0.457], ["N", 0.5, 0.3333, 0.457], ["N", 0.6667, 0.6667, 0.457], ["N", 0.8333, 1.0, 0.457], ["N", 0.6667, 0.1667, 0.457], ["N", 0.8333, 0.5, 0.457], ["N", 0.0, 0.8333, 0.457], ["N", 1.0, 0.3333, 0.457], ["Ga", 0.1667, 0.6667, 0.4167], ["Ga", 0.3333, 1.0, 0.4167], ["Ga", 0.1667, 0.1667, 0.4167], ["Ga", 0.3333, 0.5, 0.4167], ["Ga", 0.5, 0.8333, 0.4167], ["Ga", 0.5, 0.3333, 0.4167], ["Ga", 0.6667, 0.6667, 0.4167], ["Ga", 0.8333, 1.0, 0.4167], ["Ga", 0.6667, 0.1667, 0.4167], ["Ga", 0.8333, 0.5, 0.4167], ["Ga", 0.0, 0.8333, 0.4167], ["Ga", 1.0, 0.3333, 0.4167], ["N", 0.0, 0.5, 0.4036], ["N", 0.1667, 0.8333, 0.4036], ["N", 0.0, 0.0, 0.4036], ["N", 0.1667, 0.3333, 0.4036], ["N", 0.3333, 0.6667, 0.4036], ["N", 0.3333, 0.1667, 0.4036], ["N", 0.5, 0.5, 0.4036], ["N", 0.6667, 0.8333, 0.4036], ["N", 0.5, 0.0, 0.4036], ["N", 0.6667, 0.3333, 0.4036], ["N", 0.8333, 0.6667, 0.4036], ["N", 0.8333, 0.1667, 0.4036], ["Ga", 0.0, 0.5, 0.3633], ["Ga", 0.1667, 0.8333, 0.3633], ["Ga", 0.0, 0.0, 0.3633], ["Ga", 0.1667, 0.3333, 0.3633], ["Ga", 0.3333, 0.6667, 0.3633], ["Ga", 0.3333, 0.1667, 0.3633], ["Ga", 0.5, 0.5, 0.3633], ["Ga", 0.6667, 0.8333, 0.3633], ["Ga", 0.5, 0.0, 0.3633], ["Ga", 0.6667, 0.3333, 0.3633], ["Ga", 0.8333, 0.6667, 0.3633], ["Ga", 0.8333, 0.1667, 0.3633], ["N", 0.1667, 0.6667, 0.3502], ["N", 0.3333, 1.0, 0.3502], ["N", 0.1667, 0.1667, 0.3502], ["N", 0.3333, 0.5, 0.3502], ["N", 0.5, 0.8333, 0.3502], ["N", 0.5, 0.3333, 0.3502], ["N", 0.6667, 0.6667, 0.3502], ["N", 0.8333, 1.0, 0.3502], ["N", 0.6667, 0.1667, 0.3502], ["N", 0.8333, 0.5, 0.3502], ["N", 0.0, 0.8333, 0.3502], ["N", 1.0, 0.3333, 0.3502], ["H", 0.3333, 1.0, 0.3292], ["H", 0.1667, 0.1667, 0.3292], ["H", 0.3333, 0.5, 0.3292], ["H", 0.5, 0.8333, 0.3292], ["H", 0.6667, 0.6667, 0.3292], ["H", 0.6667, 0.1667, 0.3292], ["H", 0.8333, 0.5, 0.3292], ["H", 0.0, 0.8333, 0.3292], ["H", 1.0, 0.3333, 0.3292], ["Ga", 0.996, 0.4982, 0.9997], ["Ga", 0.1589, 0.8285, 0.9981], ["Ga", 0.998, 0.0031, 0.9979], ["Ga", 0.165, 0.3326, 0.0009], ["Ga", 0.327, 0.6669, 0.0012], ["Ga", 0.3346, 0.1644, 0.9966], ["Ga", 0.4992, 0.5004, 0.9999], ["Ga", 0.6596, 0.8367, 0.9973], ["Ga", 0.4989, 0.0023, 0.0107], ["Ga", 0.6674, 0.3362, 0.0015], ["Ga", 0.8298, 0.669, 0.0003], ["Ga", 0.833, 0.1648, 0.0002], ["N", 0.1607, 0.665, 0.0134], ["N", 0.327, 0.9957, 0.0132], ["N", 0.1683, 0.1669, 0.012], ["N", 0.3313, 0.5008, 0.0131], ["N", 0.4945, 0.8316, 0.0145], ["N", 0.4972, 0.3324, 0.0129], ["N", 0.6626, 0.6702, 0.0124], ["N", 0.8301, 0.9983, 0.0128], ["N", 0.6691, 0.1679, 0.0145], ["N", 0.8334, 0.5037, 0.0139], ["N", 0.999, 0.8377, 0.0125], ["N", 0.9987, 0.3333, 0.0133], ["Ga", 0.1653, 0.6666, 0.0532], ["Ga", 0.3286, 0.9994, 0.0539], ["Ga", 0.1667, 0.1661, 0.0524], ["Ga", 0.3332, 0.4996, 0.0533], ["Ga", 0.5001, 0.8304, 0.0546], ["Ga", 0.4988, 0.333, 0.0528], ["Ga", 0.6664, 0.6673, 0.0526], ["Ga", 0.8332, 0.9992, 0.0527], ["Ga", 0.6703, 0.1697, 0.0548], ["Ga", 0.8342, 0.5015, 0.0535], ["Ga", 0.9998, 0.8344, 0.0526], ["Ga", 0.0003, 0.334, 0.0533], ["N", 0.0, 0.5, 0.0666], ["N", 0.1667, 0.8333, 0.0666], ["N", 0.0, 0.0, 0.0666], ["N", 0.1667, 0.3333, 0.0666], ["N", 0.3333, 0.6667, 0.0666], ["N", 0.3333, 0.1667, 0.0666], ["N", 0.5, 0.5, 0.0666], ["N", 0.6667, 0.8333, 0.0666], ["N", 0.5, 0.0, 0.0666], ["N", 0.6667, 0.3333, 0.0666], ["N", 0.8333, 0.6667, 0.0666], ["N", 0.8333, 0.1667, 0.0666], ["Ga", 0.0, 0.5, 0.1068], ["Ga", 0.1667, 0.8333, 0.1068], ["Ga", 0.0, 0.0, 0.1068], ["Ga", 0.1667, 0.3333, 0.1068], ["Ga", 0.3333, 0.6667, 0.1068], ["Ga", 0.3333, 0.1667, 0.1068], ["Ga", 0.5, 0.5, 0.1068], ["Ga", 0.6667, 0.8333, 0.1068], ["Ga", 0.5, 0.0, 0.1068], ["Ga", 0.6667, 0.3333, 0.1068], ["Ga", 0.8333, 0.6667, 0.1068], ["Ga", 0.8333, 0.1667, 0.1068], ["N", 0.1667, 0.6667, 0.12], ["N", 0.3333, 1.0, 0.12], ["N", 0.1667, 0.1667, 0.12], ["N", 0.3333, 0.5, 0.12], ["N", 0.5, 0.8333, 0.12], ["N", 0.5, 0.3333, 0.12], ["N", 0.6667, 0.6667, 0.12], ["N", 0.8333, 1.0, 0.12], ["N", 0.6667, 0.1667, 0.12], ["N", 0.8333, 0.5, 0.12], ["N", 0.0, 0.8333, 0.12], ["N", 1.0, 0.3333, 0.12], ["Ga", 0.1667, 0.6667, 0.1602], ["Ga", 0.3333, 1.0, 0.1602], ["Ga", 0.1667, 0.1667, 0.1602], ["Ga", 0.3333, 0.5, 0.1602], ["Ga", 0.5, 0.8333, 0.1602], ["Ga", 0.5, 0.3333, 0.1602], ["Ga", 0.6667, 0.6667, 0.1602], ["Ga", 0.8333, 1.0, 0.1602], ["Ga", 0.6667, 0.1667, 0.1602], ["Ga", 0.8333, 0.5, 0.1602], ["Ga", 0.0, 0.8333, 0.1602], ["Ga", 1.0, 0.3333, 0.1602], ["N", 0.0, 0.5, 0.1734], ["N", 0.1667, 0.8333, 0.1734], ["N", 0.0, 0.0, 0.1734], ["N", 0.1667, 0.3333, 0.1734], ["N", 0.3333, 0.6667, 0.1734], ["N", 0.3333, 0.1667, 0.1734], ["N", 0.5, 0.5, 0.1734], ["N", 0.6667, 0.8333, 0.1734], ["N", 0.5, 0.0, 0.1734], ["N", 0.6667, 0.3333, 0.1734], ["N", 0.8333, 0.6667, 0.1734], ["N", 0.8333, 0.1667, 0.1734], ["Ga", 0.0, 0.5, 0.2136], ["Ga", 0.1667, 0.8333, 0.2136], ["Ga", 0.0, 0.0, 0.2136], ["Ga", 0.1667, 0.3333, 0.2136], ["Ga", 0.3333, 0.6667, 0.2136], ["Ga", 0.3333, 0.1667, 0.2136], ["Ga", 0.5, 0.5, 0.2136], ["Ga", 0.6667, 0.8333, 0.2136], ["Ga", 0.5, 0.0, 0.2136], ["Ga", 0.6667, 0.3333, 0.2136], ["Ga", 0.8333, 0.6667, 0.2136], ["Ga", 0.8333, 0.1667, 0.2136], ["N", 0.1667, 0.6667, 0.2268], ["N", 0.3333, 1.0, 0.2268], ["N", 0.1667, 0.1667, 0.2268], ["N", 0.3333, 0.5, 0.2268], ["N", 0.5, 0.8333, 0.2268], ["N", 0.5, 0.3333, 0.2268], ["N", 0.6667, 0.6667, 0.2268], ["N", 0.8333, 1.0, 0.2268], ["N", 0.6667, 0.1667, 0.2268], ["N", 0.8333, 0.5, 0.2268], ["N", 0.0, 0.8333, 0.2268], ["N", 1.0, 0.3333, 0.2268], ["H", 0.3333, 1.0, 0.2478], ["H", 0.1667, 0.1667, 0.2478], ["H", 0.3333, 0.5, 0.2478], ["H", 0.5, 0.8333, 0.2478], ["H", 0.6667, 0.6667, 0.2478], ["H", 0.6667, 0.1667, 0.2478], ["H", 0.8333, 0.5, 0.2478], ["H", 0.0, 0.8333, 0.2478], ["H", 1.0, 0.3333, 0.2478], ["O", 0.1635, 0.8388, 0.6142], ["Sr", 0.485, 0.8154, 0.6457], ["O", 0.3265, 0.2187, 0.8259], ["O", 0.3429, 0.5174, 0.9065], ["O", 0.0958, 0.9162, 0.8459], ["O", 0.2672, 0.9958, 0.7844], ["O", 0.489, 0.5731, 0.79], ["O", 0.8303, 0.1935, 0.6156], ["O", 0.2452, 0.5474, 0.7275], ["O", 0.3909, 0.9914, 0.7251], ["O", 0.3182, 0.5091, 0.6682], ["O", 0.5245, 0.4675, 0.8552], ["O", 0.037, 0.8248, 0.6636], ["Sn", 0.9691, 0.6469, 0.9419], ["Sr", 0.8013, 0.2978, 0.7812], ["Sr", 0.7904, 0.8325, 0.9335], ["O", 0.8791, 0.8849, 0.7088], ["O", 0.6565, 0.2226, 0.6632], ["Sn", 0.9358, 0.0195, 0.7407], ["O", 0.0003, 0.5063, 0.614], ["O", 0.1684, 0.3447, 0.9615], ["Sr", 0.5156, 0.3259, 0.9323], ["O", 0.612, 0.8263, 0.8283], ["O", 0.9369, 0.2896, 0.913], ["Sn", 0.8282, 0.3455, 0.6394], ["Sr", 0.2491, 0.7647, 0.7027], ["Sn", 0.4375, 0.0317, 0.7636], ["Sr", 0.1414, 0.7456, 0.8697], ["O", 0.5049, 0.9894, 0.6132], ["O", 0.8317, 0.6777, 0.9627], ["O", 0.4764, 0.108, 0.8348], ["Sn", 0.8593, 0.6133, 0.8127], ["Sn", 0.0336, 0.7878, 0.7622], ["O", 0.614, 0.0138, 0.8678], ["Sn", 0.0698, 0.3838, 0.7392], ["O", 0.3469, 0.1566, 0.6152], ["O", 0.5998, 0.6629, 0.7278], ["Sr", 0.5724, 0.4605, 0.7583], ["O", 0.6573, 0.3174, 0.6142], ["Sn", 0.0199, 0.6755, 0.6376], ["O", 0.3516, 0.5819, 0.8433], ["Sr", 0.6622, 0.8209, 0.7754], ["O", 0.6723, 0.3202, 0.9653], ["Sn", 0.5106, 0.1005, 0.886], ["O", 0.8755, 0.3226, 0.7324], ["O", 0.8493, 0.5231, 0.6573], ["Sr", 0.8685, 0.9421, 0.8517], ["Sn", 0.1712, 0.4938, 0.6405], ["O", 0.6168, 0.1539, 0.9221], ["Sr", 0.1071, 0.2111, 0.8014], ["O", 0.026, 0.2025, 0.8457], ["Sn", 0.555, 0.9742, 0.8267], ["Sr", 0.8622, 0.6631, 0.6976], ["O", 0.3772, 0.1705, 0.8926], ["Sr", 0.8606, 0.2743, 0.8596], ["O", 0.7361, 0.137, 0.8166], ["O", 0.3193, 0.6407, 0.6148], ["O", 0.6807, 0.418, 0.8067], ["O", 0.7089, 0.7734, 0.8883], ["Sn", 0.5361, 0.6147, 0.829], ["O", 0.8489, 0.182, 0.9623], ["O", 0.6659, 0.6791, 0.6708], ["O", 0.0601, 0.7037, 0.7965], ["Sr", 0.2608, 0.1287, 0.7095], ["Sn", 0.333, 0.519, 0.9455], ["O", 0.4142, 0.3809, 0.713], ["Sn", 0.6963, 0.6716, 0.6315], ["O", 0.1687, 0.6581, 0.6584], ["O", 0.6472, 0.3034, 0.8693], ["O", 0.4892, 0.9103, 0.7849], ["O", 0.6762, 0.8248, 0.6156], ["O", 0.0841, 0.1369, 0.9078], ["Sn", 0.68, 0.8386, 0.7014], ["O", 0.8159, 0.4806, 0.9193], ["O", 0.9096, 0.0045, 0.781], ["Sr", 0.4502, 0.9267, 0.9468], ["O", 0.0023, 0.7602, 0.9082], ["Sn", 0.5067, 0.139, 0.6347], ["O", 0.3236, 0.6719, 0.9631], ["O", 0.9943, 0.0248, 0.9601], ["O", 0.5337, 0.5103, 0.6147], ["O", 0.1681, 0.1371, 0.6655], ["Sr", 0.3651, 0.3468, 0.6473], ["Sn", 0.4075, 0.5539, 0.7062], ["Sr", 0.9352, 0.1055, 0.6493], ["O", 0.1478, 0.8081, 0.9604], ["O", 0.7087, 0.9846, 0.6748], ["Sn", 0.5379, 0.3131, 0.8369], ["O", 0.3499, 0.1368, 0.9606], ["Sn", 0.2693, 0.0033, 0.8253], ["O", 0.091, 0.9687, 0.7447], ["Sr", 0.2594, 0.6386, 0.8014], ["O", 0.991, 0.3508, 0.6599], ["O", 0.0438, 0.6849, 0.7309], ["Sr", 0.1857, 0.0018, 0.924], ["Sr", 0.4832, 0.7531, 0.8815], ["O", 0.5777, 0.2282, 0.759], ["O", 0.7321, 0.9806, 0.7348], ["O", 0.1765, 0.3417, 0.6173], ["Sr", 0.6714, 0.1393, 0.7081], ["O", 0.9801, 0.4899, 0.9615], ["O", 0.9273, 0.556, 0.8456], ["Sr", 0.2452, 0.3061, 0.8715], ["O", 0.3654, 0.901, 0.9007], ["O", 0.0794, 0.4018, 0.78], ["Sn", 0.1708, 0.9963, 0.6404], ["O", 0.7576, 0.6959, 0.831], ["Sr", 0.7649, 0.5849, 0.8794], ["Sn", 0.0096, 0.1927, 0.938], ["O", 0.0872, 0.2141, 0.7319], ["O", 0.6291, 0.8579, 0.9616], ["O", 0.3293, 0.8492, 0.8338], ["O", 0.4821, 0.4931, 0.9617], ["O", 0.858, 0.6782, 0.6128], ["O", 0.8258, 0.6698, 0.7731], ["Sn", 0.803, 0.3108, 0.938], ["O", 0.4676, 0.7569, 0.6967], ["O", 0.3519, 0.0274, 0.6616], ["O", 0.0242, 0.0022, 0.6158]]}, "definitions": "The barrier for holes is the channel's valence edge less the insulator's, and that for electrons is the insulator's conduction edge less the channel's. By our own rule, the glass's valence edge passes over one filled level for every 20 anions, which in oxides usually puts it 0.2 to 0.7 eV under the highest, and with nitrogen can put it further. Its conduction edge passes over up to as many empty levels that are spread over fewer than ten atoms.", "run_times": ["r²SCAN and HSE06 on the channel's crystal (4 atoms): 11 s on 16 vCPUs (Intel Xeon).", "melt, quench and vibrations of the glass with PET-MAD, 6 runs (105 atoms): 1,059 to 1,743 s each on 4 vCPUs (AMD EPYC, Intel Xeon).", "r²SCAN relaxation of the glass in the DFT code, 6 runs (105 atoms): 160 to 940 s each on 16 vCPUs (AMD EPYC, Intel Xeon).", "levels of the glass in the DFT code, once with HSE06 and twice with dielectric-dependent PBE0, 6 runs (105 atoms): 333 to 503 s each on 16 vCPUs (AMD EPYC).", "melt and quench of the insulator on the channel with PET-MAD, 10 runs (287 atoms): 869 to 1,868 s each on 16 vCPUs (AMD EPYC, Intel Xeon).", "r²SCAN relaxation of the stack in the DFT code, 10 runs (377 atoms): 442 to 875 s each on 16 vCPUs (AMD EPYC, Intel Xeon)."]}